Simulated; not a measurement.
{"formula": "Cu(C6H4O2N)2·2H2O", "space_group": "Cc", "property": "a calculation that gave no result", "of": {"calculation": "magnetocrystalline anisotropy", "settings": {"functional": "r2SCAN", "self-consistent": false}}, "method": {"name": "magnetocrystalline anisotropy, for the crystal as relaxed in r²SCAN+rVV10", "program": "dft"}, "notes": ["The remaining notes are on the crystal's structure and ground state.", "r²SCAN binds monovalent Cu in oxides too weakly against divalent Cu and the metal, by about 0.1 eV for each Cu atom in our test against measurement. So it makes Cu₂O unstable against CuO and Cu, though the real one is stable.", "Without a U, the gap in r²SCAN+rVV10 of a compound with moments on an open d shell can be several times too narrow.", "r²SCAN+rVV10 can choose the wrong magnetic order, or give one to a crystal that really has none."], "caution": "The crystal's structure or ground state is in some doubt; see the notes after the results.", "structure": {"cell": {"a": 4.819, "b": 25.179, "c": 10.649, "beta": 96.13}, "sites": [["N", "4a", 0, 0.0564, 0], ["N", "4a", 0.1851, 0.3246, 0.2805], ["H", "4a", 0.0426, 0.463, 0.7205], ["H", "4a", 0.2049, 0.3669, 0.784], ["H", "4a", 0.1995, 0.4983, 0.4351], ["H", "4a", 0.2347, 0.2755, 0.8062], ["H", "4a", 0.2943, 0.1363, 0.5688], ["H", "4a", 0.2994, 0.2522, 0.0278], ["H", "4a", 0.3233, 0.105, 0.0742], ["H", "4a", 0.422, 0.1362, 0.4413], ["H", "4a", 0.4071, 0.3731, 0.9067], ["H", "4a", 0.3855, 0.4303, 0.0806], ["H", "4a", 0.405, 0.1908, 0.9094], ["H", "4a", 0.4477, 0.335, 0.1427], ["Cu", "4a", 0.3384, 0.3859, 0.3845], ["C", "4a", 0.0059, 0.2314, 0.1588], ["C", "4a", 0.2079, 0.263, 0.1124], ["C", "4a", 0.2304, 0.0223, 0.662], ["C", "4a", 0.232, 0.0659, 0.0785], ["C", "4a", 0.2916, 0.3093, 0.1756], ["C", "4a", 0.3525, 0.0666, 0.7452], ["C", "4a", 0.354, 0.0276, 0.1599], ["C", "4a", 0.3825, 0.4919, 0.5011], ["C", "4a", 0.3954, 0.2523, 0.7681], ["C", "4a", 0.3984, 0.3179, 0.59], ["C", "4a", 0.4892, 0.4683, 0.0815], ["C", "4a", 0.4902, 0.2057, 0.8262], ["O", "4a", 0.0212, 0.1699, 0.9937], ["O", "4a", 0.1073, 0.4392, 0.2882], ["O", "4a", 0.2029, 0.1057, 0.7632], ["O", "4a", 0.1987, 0.3426, 0.6268], ["O", "4a", 0.2169, 0.3812, 0.8698], ["O", "4a", 0.2513, 0.145, 0.4806]], "relaxed_in": "r²SCAN+rVV10", "starting_structure": "a measured one from the Crystallography Open Database"}, "ground_state": {"method": "r²SCAN+rVV10", "program": "dft", "energy_above_hull_meV_per_atom": 203, "magnetic_order": "antiferromagnetic", "kind_of_order_is_decided_in_this_method": false}, "notes_on_the_results": {"notes": ["The anisotropy is not settled, since second variation comes out unstable, and self-consistent runs alone aren't made for an order of so low a symmetry. The finest k-mesh has 20 points, with a smearing of 0.05 eV. An unstable response may be the method's fault, or the calculated collinear order may be no minimum.", "The remaining notes are on the crystal's structure and ground state.", "Its volume ends 5% smaller than in the measured structure from which it began.", "The magnetic order is undecided, since the lowest states are too close to rank with confidence.", "The gap depends on the order: in r²SCAN+rVV10 and on the same k-points, another state, with a net moment of 1.0 μB per formula unit, has a gap that is 0.07 eV narrower."]}, "run_times": {"this_calculation": ["r²SCAN single point with force-theorem magnetic anisotropy, stopped by an error, 3 runs (66 atoms, 20 k-points, spin-polarised): 2.6 to 5.7 min each on 16 vCPUs (AMD EPYC), summing to 14 min.", "r²SCAN single point (66 atoms, 20 k-points, spin-polarised): 1.9 min on 16 vCPUs (Intel Xeon).", "pymatgen, Ewald sums of magnetic dipoles: 1 s on 4 vCPUs (AMD EPYC).", "Together these used 4.2 vCPU-hours."]}}